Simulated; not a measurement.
{"material": "NbCr₂ on 6H-SiC(000-1)", "family": "contacts to silicon carbide", "design": {"semiconductor": "6H-SiC", "face": "(000-1)", "contact": "NbCr2"}, "name": "NbCr₂ on 6H-SiC(000-1)", "semiconductor": "6H-SiC", "semiconductor_face": "(000-1)", "contact": "NbCr2", "contact_structure": "relaxed from COD 1524739", "contact_space_group": "Fd-3m", "spin": "none, so any magnetic order is left out", "terminating_element": null, "segregated_element": null, "method": "Periodic cells of alternating semiconductor and contact, each with two interfaces and its own orientation of the contact, which takes the strain. The learned potential PET-MAD chose each cell's endings and arrangement. Our DFT code then relaxed all but the semiconductor's middle in r²SCAN (PAW, 480 eV). A barrier joins r²SCAN's Fermi level to the bulk's HSE06 band edges through the electrostatic potential in that middle, with spin–orbit coupling in the valence edge. It is the named face's, and the interface energy is the mean of that face's and the opposite one's. The interface energy is against the bulk semiconductor and the strained contact, whose strain energy is the learned potential's, at the chemical potentials given, which are in the middle of any range that is left free, and against the pure element for any added atoms. That with no reservoir has each cell at the potentials that favour it least, of those that the two crystals allow. A relaxation has settled once its forces are under 0.12 eV/Å and the next step promises under 0.03 eV, or once they are under 0.35 eV/Å and two steps have gained under 0.03 eV.", "check_against_measurements": {"summary": "This method failed its comparison with measurements on such contacts. Against 8 published barriers of cleanly laid or reacted contacts on bare 6H-SiC, it was 0.39 eV off (root mean square), and 0.18 eV too high on average. Seven more, on oxygen-covered 3C-SiC, were 0.71 eV too low. Over all 15, the difference between two contacts was 0.51 eV off, which is worse than the 0.41 eV of predicting none, and had the right sign in only 12 of 23 pairs that differ by 0.2 eV or more. Most compounds, and interface energies, are unchecked. The calculated gaps are 0.11 to 0.14 eV under the measured ones in Hara's thesis (Kyoto University). So these values are this method's, and aren't known to be a real contact's.", "properties": {}}, "notes": ["with one cell, the barrier is that of the arrangement found, and another search could give a different one", "on this polar face the barrier is rough, as the potential's slope in the semiconductor's middle is followed in a straight line to the face", "every interface is clean and at 0 K; the search lets the outer 3 to 4 Å of each crystal mix, which for a reactive metal can take up most or all of the contact, as that may be only 11 Å thick", "the search is short and can miss the lowest arrangement, and the barriers have no image lowering or band bending", "the k-mesh is shifted to leave out the zone's centre, so states at a band's very edge aren't sampled; a negative barrier means that the Fermi level lies in the band, and its size is rough", "VASP supplied the band edges' small steps from the k-mesh to the true extrema, and the spin–orbit shift", "the search could add or remove outer atoms, so the element that meets the contact needn't be the one that usually ends this face"], "electron_barrier_eV": 1.09, "hole_barrier_eV": 1.82, "hse06_band_gap_eV": 2.91, "interface_energy_J_per_m2": 1.98, "interface_energy_with_no_reservoir_J_per_m2": 2.04, "values_are": "means over the cells", "cells_without_a_result": 0, "barrier_standard_error_eV": 0.27, "barrier_standard_error_is": "from the 0.27 eV by which such a contact's cells usually scatter", "chemical_potentials_against_the_elements_eV": {"Si": -0.36, "C": -0.36, "Nb": -0.04, "Cr": -0.02}, "cells": [{"contact_face": "(111)", "contact_strains_percent": [-3.9, -3.9], "area_angstrom2": 57.4, "formula": "C53Cr37Nb22Si54", "electron_barrier_eV": 1.09, "hole_barrier_eV": 1.82, "interface_energy_J_per_m2": 1.98, "rough_electron_barrier_at_the_opposite_face_eV": 1.04, "k_mesh": [4, 4, 1], "largest_force_eV_per_angstrom": 0.067, "relaxation_settled": true, "thickest_mixed_layer_angstrom": 0.7, "contact_atoms": 59, "contact_atoms_over_3.6_angstrom_from_the_semiconductors": 34, "structure_from_the_learned_potential": {"lattice_angstrom": [[6.153, 5.329, 0.0], [-7.692, 2.664, 0.0], [-2.49, -0.222, 33.275]], "species": ["Cr", "Cr", "Cr", "Cr", "Cr", "Cr", "Cr", "Cr", "Cr", "Nb", "Nb", "Nb", "Cr", "Cr", "Cr", "Nb", "Nb", "Nb", "C", "C", "C", "C", "Cr", "Si", "C", "Si", "Si", "Si", "Si", "Si", "Si", "C", "C", "C", "C", "C", "C", "Si", "Si", "Si", "Si", "Si", "Si", "Si", "C", "C", "C", "C", "C", "C", "C", "Si", "Si", "Si", "Si", "Si", "Si", "Si", "C", "C", "C", "C", "C", "C", "C", "Si", "Si", "Si", "Si", "Si", "Si", "Si", "C", "C", "C", "C", "C", "C", "C", "Si", "Si", "Si", "Si", "Si", "Si", "Si", "C", "C", "C", "C", "C", "C", "C", "Si", "Si", "Si", "Si", "Si", "Si", "Si", "C", "C", "C", "C", "C", "C", "C", "Si", "Si", "Si", "Si", "Si", "Si", "Si", "C", "C", "C", "C", "C", "C", "C", "Nb", "Si", "Si", "Si", "Si", "Si", "Nb", "Nb", "Nb", "Cr", "Cr", "Cr", "Cr", "Cr", "Cr", "Cr", "Cr", "Cr", "Nb", "Nb", "Nb", "Cr", "Cr", "Cr", "Nb", "Nb", "Nb", "Cr", "Cr", "Cr", "Cr", "Cr", "Cr", "Cr", "Cr", "Cr", "Nb", "Nb", "Nb", "Cr", "Cr", "Cr", "Nb", "Nb", "Nb"], "cartesian_positions_angstrom": [[-3.417, 2.424, -13.161], [-2.645, 4.673, -13.138], [-4.951, 4.226, -13.118], [4.295, 5.969, -13.15], [0.436, 1.096, -13.134], [-1.869, 6.864, -13.121], [-0.306, 5.084, -13.105], [1.218, 3.324, -13.086], [1.996, 5.528, -13.092], [0.463, 7.298, -11.656], [-1.138, 2.88, -11.668], [3.508, 3.782, -11.513], [-3.59, 3.804, -11.063], [5.628, 5.448, -11.002], [0.939, 4.63, -10.859], [-1.56, 5.535, -10.561], [1.404, 1.914, -10.493], [3.149, 6.423, -10.574], [1.059, 6.258, -9.78], [-4.273, 5.127, -9.713], [-0.791, 1.743, -9.743], [-0.251, 3.208, -9.656], [-4.656, 2.869, -9.409], [3.145, 3.381, -8.017], [3.119, 5.293, -7.507], [-1.448, 0.993, -7.955], [1.481, 6.167, -7.914], [-1.558, 6.216, -7.928], [-0.042, 3.564, -7.834], [-3.054, 3.548, -7.807], [-6.208, 3.565, -7.797], [1.53, 2.692, -7.25], [-4.631, 2.632, -7.225], [6.123, 5.324, -7.238], [-0.021, 5.324, -7.226], [-3.051, 5.31, -7.186], [-1.541, 2.675, -7.162], [-4.617, 2.666, -5.35], [-3.069, 5.331, -5.326], [-1.546, 2.665, -5.305], [-0.006, 5.331, -5.344], [-0.01, -0.002, -5.347], [1.543, 2.677, -5.352], [3.092, 5.32, -5.436], [-6.156, 3.557, -4.726], [3.078, 3.566, -4.741], [-3.087, 3.553, -4.702], [-1.534, 6.222, -4.707], [-1.55, 0.879, -4.734], [0.001, 3.555, -4.71], [1.556, 6.208, -4.757], [-6.153, 3.553, -2.831], [3.077, 3.553, -2.831], [-3.077, 3.553, -2.831], [-1.538, 6.217, -2.831], [-1.538, 0.888, -2.831], [0.0, 3.553, -2.831], [1.538, 6.217, -2.831], [0.0, 1.776, -2.204], [1.538, 4.441, -2.204], [-4.615, 4.441, -2.204], [4.615, 4.441, -2.204], [-3.077, 1.776, -2.204], [-1.538, 4.441, -2.204], [0.0, 7.105, -2.204], [0.0, 1.776, -0.317], [1.538, 4.441, -0.317], [-4.615, 4.441, -0.317], [4.615, 4.441, -0.317], [-3.077, 1.776, -0.317], [-1.538, 4.441, -0.317], [0.0, 7.105, -0.317], [-4.615, 2.664, 0.307], [-3.077, 5.329, 0.307], [-1.538, 2.664, 0.307], [0.0, 5.329, 0.307], [0.0, 0.0, 0.307], [1.538, 2.664, 0.307], [3.077, 5.329, 0.307], [-4.615, 2.664, 2.2], [-3.077, 5.329, 2.2], [-1.538, 2.664, 2.2], [0.0, 5.329, 2.2], [0.0, 0.0, 2.2], [1.538, 2.664, 2.2], [3.077, 5.329, 2.2], [0.0, 1.776, 2.831], [1.538, 4.441, 2.831], [-4.615, 4.441, 2.831], [4.615, 4.441, 2.831], [-3.077, 1.776, 2.831], [-1.538, 4.441, 2.831], [0.0, 7.105, 2.831], [0.007, 1.769, 4.727], [1.545, 4.441, 4.709], [-4.624, 4.435, 4.727], [4.609, 4.444, 4.709], [-3.079, 1.767, 4.709], [-1.538, 4.438, 4.704], [0.0, 7.113, 4.727], [-6.154, 3.551, 5.429], [3.08, 3.546, 5.346], [-3.075, 3.542, 5.32], [-1.546, 6.217, 5.319], [-1.537, 0.891, 5.345], [0.007, 3.556, 5.32], [1.533, 6.214, 5.345], [-3.083, 3.518, 7.186], [0.029, 3.559, 7.186], [-1.562, 6.234, 7.184], [1.517, 6.189, 7.232], [3.108, 3.544, 7.233], [-1.55, 0.915, 7.233], [-6.154, 3.548, 7.386], [3.076, 5.326, 7.807], [-3.082, 5.292, 7.843], [-0.027, 5.347, 7.842], [-1.507, 2.673, 7.844], [-4.555, 2.604, 7.916], [1.558, 2.741, 7.916], [6.074, 5.301, 7.913], [-1.54, 4.441, 9.361], [3.079, 5.33, 9.707], [-3.744, 2.752, 9.774], [1.019, 3.378, 9.775], [-1.899, 7.193, 9.773], [-6.156, 3.553, 10.11], [-1.076, 1.808, 10.265], [-4.054, 5.354, 10.26], [0.511, 6.156, 10.26], [2.049, 4.451, 11.776], [-3.321, 1.325, 11.778], [4.348, 4.872, 11.78], [-2.551, 3.574, 11.852], [-1.781, 5.742, 11.849], [-0.288, 3.994, 11.859], [1.266, 2.257, 11.97], [-4.834, 3.101, 11.967], [-7.205, 2.629, 11.967], [-1.048, 1.766, 13.38], [-4.099, 5.348, 13.378], [0.529, 6.199, 13.376], [-3.594, 2.661, 13.935], [-2.048, 7.102, 13.934], [1.025, 3.547, 13.941], [3.077, 5.325, 14.398], [-1.541, 4.437, 14.441], [-6.155, 3.55, 14.486], [-3.848, 4.01, 16.012], [-0.778, 0.438, 15.999], [0.77, 4.866, 15.988], [-4.612, 1.771, 15.993], [-3.071, 6.22, 15.988], [-0.016, 2.656, 16.016], [-2.323, 2.22, 15.985], [-0.761, 6.649, 16.006], [2.306, 3.11, 16.005], [3.075, 5.323, 17.524], [-1.541, 4.436, 17.555], [-6.16, 3.554, 17.551], [-4.113, 5.328, 18.075], [-1.032, 1.77, 18.06], [0.512, 6.211, 18.046], [-3.587, 2.659, 18.589], [-2.054, 7.09, 18.596], [1.018, 3.555, 18.636]]}, "structure_relaxed_in_r2scan": {"lattice_angstrom": [[6.153, 5.329, 0.0], [-7.692, 2.664, 0.0], [-2.438, -0.266, 33.301]], "species": ["Cr", "Cr", "Cr", "Cr", "Cr", "Cr", "Cr", "Cr", "Cr", "Nb", "Nb", "Nb", "Cr", "Cr", "Cr", "Nb", "Nb", "Nb", "C", "C", "C", "C", "Cr", "Si", "C", "Si", "Si", "Si", "Si", "Si", "Si", "C", "C", "C", "C", "C", "C", "Si", "Si", "Si", "Si", "Si", "Si", "Si", "C", "C", "C", "C", "C", "C", "C", "Si", "Si", "Si", "Si", "Si", "Si", "Si", "C", "C", "C", "C", "C", "C", "C", "Si", "Si", "Si", "Si", "Si", "Si", "Si", "C", "C", "C", "C", "C", "C", "C", "Si", "Si", "Si", "Si", "Si", "Si", "Si", "C", "C", "C", "C", "C", "C", "C", "Si", "Si", "Si", "Si", "Si", "Si", "Si", "C", "C", "C", "C", "C", "C", "C", "Si", "Si", "Si", "Si", "Si", "Si", "Si", "C", "C", "C", "C", "C", "C", "C", "Nb", "Si", "Si", "Si", "Si", "Si", "Nb", "Nb", "Nb", "Cr", "Cr", "Cr", "Cr", "Cr", "Cr", "Cr", "Cr", "Cr", "Nb", "Nb", "Nb", "Cr", "Cr", "Cr", "Nb", "Nb", "Nb", "Cr", "Cr", "Cr", "Cr", "Cr", "Cr", "Cr", "Cr", "Cr", "Nb", "Nb", "Nb", "Cr", "Cr", "Cr", "Nb", "Nb", "Nb"], "cartesian_positions_angstrom": [[-3.447, 2.465, -13.155], [-2.664, 4.716, -13.125], [-4.999, 4.252, -13.102], [4.224, 6.026, -13.149], [0.405, 1.127, -13.162], [-1.912, 6.92, -13.096], [-0.326, 5.101, -13.107], [1.183, 3.344, -13.097], [1.951, 5.549, -13.062], [0.412, 7.317, -11.636], [-1.134, 2.896, -11.678], [3.448, 3.783, -11.513], [-3.575, 3.809, -11.061], [5.591, 5.462, -11.045], [0.872, 4.66, -10.828], [-1.594, 5.566, -10.537], [1.393, 1.875, -10.513], [3.129, 6.48, -10.609], [1.042, 6.275, -9.776], [-4.316, 5.189, -9.725], [-0.812, 1.745, -9.771], [-0.222, 3.191, -9.67], [-4.703, 2.902, -9.411], [3.136, 3.391, -8.004], [3.111, 5.291, -7.507], [-1.451, 0.984, -7.963], [1.477, 6.172, -7.928], [-1.572, 6.215, -7.935], [-0.035, 3.56, -7.836], [-3.049, 3.529, -7.824], [-6.219, 3.57, -7.78], [1.525, 2.692, -7.233], [-4.634, 2.64, -7.227], [6.119, 5.323, -7.238], [-0.022, 5.322, -7.23], [-3.059, 5.292, -7.191], [-1.54, 2.666, -7.172], [-4.617, 2.663, -5.349], [-3.07, 5.322, -5.331], [-1.545, 2.664, -5.313], [-0.007, 5.328, -5.349], [-0.012, -0.003, -5.348], [1.538, 2.679, -5.343], [3.091, 5.318, -5.433], [-6.155, 3.556, -4.721], [3.081, 3.562, -4.736], [-3.086, 3.549, -4.699], [-1.536, 6.22, -4.709], [-1.551, 0.879, -4.73], [-0.003, 3.555, -4.704], [1.552, 6.208, -4.752], [-6.153, 3.553, -2.831], [3.077, 3.553, -2.831], [-3.077, 3.553, -2.831], [-1.538, 6.217, -2.831], [-1.538, 0.888, -2.831], [0.0, 3.553, -2.831], [1.538, 6.217, -2.831], [0.0, 1.776, -2.204], [1.538, 4.441, -2.204], [-4.615, 4.441, -2.204], [4.615, 4.441, -2.204], [-3.077, 1.776, -2.204], [-1.538, 4.441, -2.204], [0.0, 7.105, -2.204], [0.0, 1.776, -0.317], [1.538, 4.441, -0.317], [-4.615, 4.441, -0.317], [4.615, 4.441, -0.317], [-3.077, 1.776, -0.317], [-1.538, 4.441, -0.317], [0.0, 7.105, -0.317], [-4.615, 2.664, 0.307], [-3.077, 5.329, 0.307], [-1.538, 2.664, 0.307], [0.0, 5.329, 0.307], [0.0, 0.0, 0.307], [1.538, 2.664, 0.307], [3.077, 5.329, 0.307], [-4.615, 2.664, 2.2], [-3.077, 5.329, 2.2], [-1.538, 2.664, 2.2], [0.0, 5.329, 2.2], [0.0, 0.0, 2.2], [1.538, 2.664, 2.2], [3.077, 5.329, 2.2], [0.0, 1.776, 2.831], [1.538, 4.441, 2.831], [-4.615, 4.441, 2.831], [4.615, 4.441, 2.831], [-3.077, 1.776, 2.831], [-1.538, 4.441, 2.831], [0.0, 7.105, 2.831], [0.005, 1.771, 4.731], [1.545, 4.443, 4.715], [-4.621, 4.44, 4.732], [4.61, 4.446, 4.715], [-3.077, 1.769, 4.715], [-1.539, 4.441, 4.7], [0.002, 7.111, 4.731], [-6.153, 3.552, 5.426], [3.081, 3.551, 5.351], [-3.073, 3.547, 5.317], [-1.544, 6.216, 5.314], [-1.538, 0.892, 5.352], [0.001, 3.558, 5.313], [1.534, 6.215, 5.352], [-3.069, 3.529, 7.187], [0.016, 3.568, 7.182], [-1.561, 6.222, 7.183], [1.521, 6.19, 7.249], [3.11, 3.549, 7.249], [-1.549, 0.916, 7.25], [-6.152, 3.554, 7.384], [3.078, 5.328, 7.84], [-3.077, 5.292, 7.854], [-0.029, 5.346, 7.852], [-1.506, 2.68, 7.857], [-4.54, 2.617, 7.903], [1.539, 2.754, 7.892], [6.08, 5.286, 7.894], [-1.533, 4.444, 9.405], [3.088, 5.311, 9.724], [-3.774, 2.757, 9.763], [1.069, 3.34, 9.755], [-1.866, 7.226, 9.757], [-6.138, 3.554, 10.109], [-1.054, 1.827, 10.338], [-4.02, 5.335, 10.344], [0.501, 6.152, 10.331], [2.059, 4.437, 11.782], [-3.323, 1.324, 11.767], [4.374, 4.888, 11.778], [-2.534, 3.59, 11.848], [-1.751, 5.739, 11.851], [-0.288, 3.988, 11.838], [1.291, 2.259, 11.99], [-4.822, 3.094, 11.986], [-7.203, 2.644, 11.982], [-1.054, 1.774, 13.404], [-4.071, 5.355, 13.423], [0.539, 6.191, 13.416], [-3.609, 2.647, 13.926], [-2.026, 7.129, 13.934], [1.058, 3.527, 13.932], [3.087, 5.314, 14.426], [-1.527, 4.427, 14.434], [-6.144, 3.55, 14.504], [-3.828, 4.008, 16.028], [-0.771, 0.429, 16.013], [0.784, 4.865, 16.003], [-4.601, 1.765, 16.005], [-3.057, 6.208, 16.009], [-0.005, 2.648, 16.015], [-2.312, 2.211, 15.99], [-0.738, 6.64, 16.016], [2.32, 3.102, 16.026], [3.081, 5.321, 17.566], [-1.52, 4.429, 17.578], [-6.152, 3.552, 17.592], [-4.106, 5.321, 18.123], [-1.006, 1.749, 18.087], [0.518, 6.212, 18.092], [-3.564, 2.651, 18.585], [-2.036, 7.066, 18.605], [1.027, 3.545, 18.65]]}}], "notes_on_the_results": {"notes": ["the search could add or remove atoms at the chemical potentials given, as if from a reservoir, and the interface energy includes what that gained; had the two crystals been their only source, with pure elements left over, the same cells would give 2.04 J/m², or less if those elements reacted in turn"]}, "run_times": ["structure search with the learned potential PET-MAD, 2 runs (166 to 226 atoms): 716 to 899 s each on 16 vCPUs (Intel Xeon).", "r²SCAN relaxation in our DFT code (166 atoms): 155 s on 16 vCPUs (AMD EPYC).", "r²SCAN single point in our DFT code (166 atoms): 646 s on 16 vCPUs (AMD EPYC)."]}